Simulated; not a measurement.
{"formula": "C12H10O12Pb3", "space_group": "C2/c", "property": "spin–orbit splittings at the band edges", "method": {"name": "r²SCAN with spin–orbit coupling", "program": "dft", "known_error": "In our tests on 11 semiconductors with no atom heavier than tellurium, r²SCAN's split-off energies were typically 5% under the measured ones (in Carrier and Wei, arXiv:cond-mat/0403409), while its gaps are usually too narrow, and its spin splittings have had only one test against measurement (Sakano et al., arXiv:1205.3005)."}, "notes": ["The bands, and so the gap, were made self-consistent with spin–orbit coupling, with no atom moved.", "The crystal has an inversion, which with time reversal keeps every level twofold, so no band's spins are split.", "Coordinates of k are in the reciprocal axes of the conventional cell.", "The remaining notes are on the crystal's structure and ground state.", "The gap in r²SCAN+rVV10 is typically 20 to 30% too narrow, by our tests.", "With spin–orbit coupling a gap in r²SCAN+rVV10 is usually too narrow, so it needn't be nearer the real one than the gap without."], "caution": "The crystal's structure or ground state is in some doubt; see the notes after the results.", "values": {"r²SCAN_gap_without_the_coupling_eV": 4.39, "r²SCAN_gap_with_the_coupling_eV": 4.07, "valence_top_at": "near k = (0.25, 0, 0.46)", "conduction_bottom_at": "Γ", "valence_spin_splitting_meV": 0, "valence_spin_splitting_coefficient_α_eV_Å": 0, "conduction_spin_splitting_meV": 0, "conduction_spin_splitting_coefficient_α_eV_Å": 0}, "structure": {"cell": {"a": 19.388, "b": 8.115, "c": 9.705, "beta": 92.88}, "sites": [["Pb", "4e", 0, 0.0355, 0.25], ["Pb", "8f", 0.1849, 0.0345, 0.5448], ["H", "8f", 0.0211, 0.3895, 0.8349], ["H", "8f", 0.0561, 0.5002, 0.9743], ["H", "8f", 0.0923, 0.4389, 0.1987], ["H", "8f", 0.1728, 0.3898, 0.9359], ["H", "8f", 0.1827, 0.4653, 0.1988], ["C", "8f", 0.0465, 0.2416, 0.0059], ["C", "8f", 0.0623, 0.3868, 0.9163], ["C", "8f", 0.1323, 0.3882, 0.8533], ["C", "8f", 0.1388, 0.4551, 0.2651], ["C", "8f", 0.1476, 0.2432, 0.7619], ["C", "8f", 0.1514, 0.3, 0.3488], ["O", "8f", 0.0059, 0.2663, 0.1007], ["O", "8f", 0.0721, 0.1014, 0.9806], ["O", "8f", 0.1016, 0.1895, 0.6754], ["O", "8f", 0.1317, 0.1615, 0.3029], ["O", "8f", 0.1847, 0.3139, 0.4644], ["O", "8f", 0.2085, 0.1878, 0.7672]], "relaxed_in": "r²SCAN+rVV10", "starting_structure": "a measured one from the Crystallography Open Database"}, "ground_state": {"method": "r²SCAN+rVV10", "program": "dft", "energy_above_hull_meV_per_atom": 115, "magnetic_order": "none"}, "notes_on_the_results": {"notes": ["Without the coupling, neither edge is a threefold level that lies clear of the other bands, so no split-off energy is given.", "The remaining notes are on the crystal's structure and ground state.", "The ground state's band edges weren't searched for again with spin–orbit coupling, so its gap with that may be too wide."]}, "run_times": {"this_property": ["r²SCAN single point, 2 runs (74 atoms): 9 s (15 k-points) and 17 s (50 k-points) on 16 vCPUs (AMD EPYC).", "r²SCAN single point with band energies, 2 runs (74 atoms, 15 k-points): 17 s (bands at 24 k-points) and 31 s (bands at 58 k-points) on 16 vCPUs (AMD EPYC).", "r²SCAN+SOC single point with band energies (74 atoms, 15 k-points, with a search for the band edges over many further k-points): 62 s on 16 vCPUs (AMD EPYC).", "Together these used 36 vCPU-minutes."]}}